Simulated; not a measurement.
{"formula": "VPd14Ag", "space_group": "P4/mmm", "property": "relaxed structure and formation energy", "method": {"name": "r²SCAN", "program": "dft", "known_error": "On magnetic metals in our tests, it missed measured formation enthalpies by 0.08 eV per atom and volumes by 2% on average. Its competing phases and elements may have used any of our builds. Put on one zero, their energies agreed within 0.13 meV per atom in nine of ten, but about one magnetic run in fifty ended in another state."}, "notes": ["A learned potential took the relaxation's first steps, and DFT finished it. No distortion of lower symmetry was looked for, except any that an order of spins or orbitals brings, so the crystal may be unstable against one.", "The hull is built from a list of measured and predicted phases of these elements, in the same method. Most of those were relaxed by a learned potential and then loosely by DFT, which in a few left the potential's cell as it was.", "In our tests the cohesive energies of 22 transition metals missed by 0.4 eV per atom on average, and a compound carries its elements' errors in proportion.", "The states at the Fermi level are averaged over about 0.1 eV.", "A label such as Pd1 counts that element's sites, in the structure's order.", "The formation energy is relative to bcc V, fcc Pd (ferromagnetic in r²SCAN, unlike the real metal; the moments lower that metal by about 10 meV per Pd atom) and fcc Ag.", "Our list of phases has no other structure of this formula, so none was compared.", "r²SCAN can give a metal moments that are too large, or that the real one lacks, and can choose the wrong order."], "values": {"formation_energy_eV_per_atom": -0.088, "energy_above_hull_meV_per_atom": 20, "cohesive_energy_eV_per_atom": 4.15, "band_gap_eV": 0.0, "states_at_fermi_level_per_eV_per_atom": 1.16, "unenhanced_sommerfeld_coefficient_mJ_per_K2_per_mol_of_atoms": 2.73, "density_g_per_cm3": 11.45, "volume_Å3_per_atom": 14.95, "magnetic_order": "ferrimagnetic", "kind_of_order_is_decided_in_this_method": true, "net_moment_μB_per_formula_unit": 0.57, "dimensions_of_bonding": 3, "is_polar": false, "nearest_neighbours_Å": {"V–Pd": 2.71, "Pd–Pd": 2.72, "Pd–Ag": 2.77}, "neighbours": {"V": "12 Pd (8 at 2.71 and 4 at 2.77 Å) [cuboctahedron]", "Pd1 and Pd3": "12 Pd at 2.76 to 2.78 Å [cuboctahedron]", "Pd2": "12 Pd (4 at 2.77 and 8 at 2.81 Å) [cuboctahedron]", "Pd4": "8 Pd at 2.74 Å, 2 V at 2.77 Å and 2 Ag at 2.77 Å [cuboctahedron]", "Pd5": "1 V at 2.71 Å, 10 Pd at 2.72 to 2.83 Å and 1 Ag at 2.77 Å [cuboctahedron]", "Ag": "12 Pd at 2.77 Å [cuboctahedron]"}, "shortest_distances_of_other_pairs_Å": {"V–Ag": 3.92}, "lowest_mixture_of_other_formulas": [{"formula": "VPd17", "space_group": "C2/m", "share_of_atoms": 0.625, "formation_energy_eV_per_atom": -0.088, "structure_is_from": "our own calculations"}, {"formula": "VPd8", "space_group": "I4/mmm", "share_of_atoms": 0.25, "formation_energy_eV_per_atom": -0.173, "structure_is_by_analogy": true}, {"formula": "PdAg", "space_group": "R-3m", "share_of_atoms": 0.125, "formation_energy_eV_per_atom": -0.076, "structure_is_from": "the Materials Project"}], "energy_above_that_mixture_meV_per_atom": 20}, "structure": {"cell": {"a": 5.547, "c": 7.774}, "sites": [["V", "1a", 0, 0, 0], ["Pd", "1b", 0, 0, 0.5], ["Pd", "1d", 0.5, 0.5, 0.5], ["Pd", "2e", 0, 0.5, 0.5], ["Pd", "2f", 0, 0.5, 0], ["Pd", "8r", 0.2453, 0.2453, 0.2463], ["Ag", "1c", 0.5, 0.5, 0]], "relaxed_in": "r²SCAN", "before_relaxation": {"source": "a calculated one from the Alexandria database", "space_group": "P4/mmm", "cell": {"a": 5.626, "c": 7.763}, "sites": [["V", "1a", 0, 0, 0], ["Pd", "1b", 0, 0, 0.5], ["Pd", "1d", 0.5, 0.5, 0.5], ["Pd", "2e", 0, 0.5, 0.5], ["Pd", "2f", 0, 0.5, 0], ["Pd", "8r", 0.2442, 0.2442, 0.2452], ["Ag", "1c", 0.5, 0.5, 0]]}}, "run_times": {"relaxation_and_ground_state": ["The learned potential PET-OMat, first guess at the structure, which DFT may not use (16 atoms): 9 s on 4 vCPUs (AMD EPYC).", "r²SCAN single point, 4 runs (16 atoms): from 19 s (245 k-points, light settings) to 47 s (192 k-points, spin-polarised, light settings) on 4 vCPUs, summing to 2.2 min.", "r²SCAN single point, 13 runs (spin-polarised): from 10 s (16 atoms, 256 k-points, light settings) to 9.0 min (64 atoms, 288 k-points) on 16 vCPUs, summing to 18 min.", "r²SCAN relaxation (16 atoms, 150 k-points, spin-polarised, 5 steps): 33 s on 16 vCPUs (Intel Xeon).", "r²SCAN single point with band energies (16 atoms, 1,152 k-points, bands at 100 k-points, spin-polarised): 95 s on 16 vCPUs (Intel Xeon).", "Together these used 5.5 vCPU-hours."]}}